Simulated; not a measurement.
{"material": "amorphous Si₉₅La₅ oxide", "nominal_atomic_percent": {"La": 1.68, "O": 66.39, "Si": 31.93}, "how_its_cells_were_made": "The learned potential PET-MAD-S 1.6 cooled 6 melts of about 101 atoms (starting temperature 4400 to 4500 K) at 96 to 99 K/ps, with its pressure corrected to DFT's, to 45% of their starting temperature, and then to 300 K in a few ps. VASP, in r²SCAN+rVV10 without spin, then relaxed each glass's atoms and volume at 0 K. Springs kept the hot anions from pairing. So fast a quench leaves more disorder than a real glass has, and the composition may really crystallise or unmix.", "cell": "Number 4 of 6. One cell's values scatter about the glass's.", "atoms_in_the_cell": {"La": 2, "O": 67, "Si": 32}, "structure": {"method": "A learned potential's quench, last relaxed in r²SCAN+rVV10 by our DFT code.", "cubic_cell_side_angstrom": 11.563, "positions_angstrom": {"La": [[10.52, 9.27, 9.21], [0.92, 4.93, 9.08]], "O": [[4.87, 1.66, 11.07], [4.45, 7.75, 10.27], [6.84, 5.21, 5.01], [7.55, 5.45, 7.56], [4.55, 3.04, 8.79], [10.89, 10.95, 10.57], [3.37, 9.93, 9.36], [3.49, 8.43, 2.7], [1.59, 6.66, 6.31], [10.79, 4.79, 11.27], [1.56, 9.18, 6.62], [11.48, 1.94, 10.28], [0.18, 4.9, 5.06], [5.22, 1.71, 2.13], [8.93, 6.32, 3.83], [9.32, 1.31, 0.07], [7.17, 0.18, 1.29], [8.48, 7.86, 7.89], [2.9, 5.1, 8.29], [0.96, 1.21, 3.23], [9.35, 1.07, 9.08], [5.04, 10.67, 2.55], [3.49, 7.88, 7.79], [2.29, 3.46, 2.72], [0.91, 7.48, 8.68], [1.61, 1.76, 0.76], [1.98, 3.36, 10.19], [1.52, 5.1, 0.86], [0.8, 11.39, 5.39], [6.82, 1.8, 9.43], [5.1, 4.77, 6.92], [9.6, 10.67, 1.43], [9.54, 5.95, 9.38], [8.12, 2.61, 7.38], [11.4, 3.35, 1.92], [4.81, 9.31, 4.78], [0.14, 10.28, 3.08], [9.19, 10.55, 4.01], [1.82, 6.48, 3.66], [9.07, 1.19, 5.41], [5.81, 6.09, 0.33], [11.25, 10.66, 7.67], [10.66, 3.17, 6.86], [3.92, 3.69, 0.75], [5.3, 5.39, 9.45], [8.82, 3.53, 9.8], [10.07, 5.83, 6.89], [4.22, 6.77, 4.57], [4.59, 0.51, 8.73], [2.25, 11.53, 7.55], [3.7, 5.79, 2.16], [9.06, 1.29, 2.73], [6.91, 0.45, 3.9], [6.48, 3.48, 0.59], [2.69, 10.73, 3.7], [8.3, 5.29, 0.17], [10.88, 5.99, 2.11], [2.29, 0.67, 10.08], [7.0, 5.23, 2.46], [9.17, 3.85, 5.17], [5.84, 9.04, 8.46], [6.0, 7.27, 6.35], [9.91, 8.41, 2.51], [6.6, 7.54, 3.82], [8.26, 9.69, 9.6], [7.03, 7.3, 9.94], [11.18, 7.34, 4.49]], "Si": [[5.22, 1.77, 9.49], [4.0, 9.82, 3.43], [1.5, 1.94, 10.7], [10.24, 7.01, 3.21], [10.3, 0.84, 10.39], [7.34, 8.59, 8.98], [10.13, 9.98, 2.79], [5.42, 7.81, 4.93], [10.44, 4.54, 5.93], [1.89, 7.82, 7.44], [9.22, 2.56, 6.21], [1.16, 2.39, 2.18], [8.87, 6.28, 7.91], [4.31, 8.68, 8.94], [6.34, 5.66, 6.48], [7.34, 6.08, 3.76], [9.29, 4.84, 10.57], [3.1, 11.46, 8.92], [2.87, 4.52, 1.63], [4.39, 4.58, 8.38], [5.62, 6.64, 10.4], [6.07, 0.36, 2.48], [8.27, 2.24, 8.95], [0.85, 6.39, 4.93], [8.78, 0.49, 1.32], [5.11, 2.61, 0.77], [8.54, 0.49, 4.06], [1.03, 10.71, 6.84], [1.17, 11.28, 3.84], [11.51, 4.81, 1.21], [3.32, 6.91, 3.25], [6.87, 5.01, 0.89]]}}, "density": {"method": "The volume that VASP's r²SCAN+rVV10 gave after the learned potential's quench.", "known_error": "It was 4% from the measured density (root mean square) in 45 oxide glasses and dense films.", "g_per_cm3": 2.42}, "thermal_conductivity": {"method": "Calculated by the harmonic theory of Allen and Feldman, in r²SCAN+rVV10 without spin, by our plane-wave PAW DFT code. That relaxed the cell's atoms again at its volume, to 0.003 eV/Å, and found its force constants by perturbation theory, at 500 eV and Γ. They were interpolated to 4×4×4 wavevectors, with the long-ranged forces of the Born charges. A mode's diffusivity sums its couplings to the others by the heat flux, and we gave that sum's delta function a Gaussian's standard deviation of 1.5 meV, which is four spacings of the lower half of the modes. The modes have Bose–Einstein statistics, and the structure is frozen at every temperature. Anharmonicity, the long free paths of sound waves, any electrons' heat and a film's interfaces are left out.", "known_error": "It usually reads low, and it failed its check on films. For about 55 bulk oxide glasses at room temperature, it gave a median 0.8 of the measured value, and 0.65 to 1.1 for eight in ten. About a quarter of those were measured as diffusivities, which we multiplied by our own heat capacities. For 19 oxide and nitride films the median was 0.8 too, but that range was 0.5 to 1.6, and it predicted the changes between one laboratory's films no better than assuming none. In–Zn and In–Ga–Zn oxides read 0.45 to 0.75, and no oxide of Hf or Zr could be checked. Other temperatures are nearly unchecked, and the cold values can be much lower still, as Si₃N₄'s was at 100 K.", "at_300_k_w_per_m_k": 0.836, "along_x_y_and_z_at_300_k_w_per_m_k": [0.911, 0.841, 0.757], "by_temperature_w_per_m_k": {"100 K": 0.425, "150 K": 0.583, "200 K": 0.694, "250 K": 0.775, "300 K": 0.836, "400 K": 0.922, "500 K": 0.975, "600 K": 1.01}}, "dielectric_response": {"method": "Perturbation theory in r²SCAN+rVV10 by our DFT code, on a shifted 2×2×2 mesh, with the ions' part from the harmonic modes at Γ. One soft mode can dominate that part in a cell.", "known_error": "These weren't themselves checked against measurements. In 356 oxide cells both constants were a median 2% above those of a method in VASP, whose static constant erred by about 25% against measured oxides. That one was 1.6 to 1.8 times too high for five of nine films with much La or Zr, and only 0.4 to 0.6 of the four highest measured constants, those of Nb₂O₅, SrTa₂O₆, LaLuO₃ and a bismuth borate.", "electronic_dielectric_constant": 2.21, "static_dielectric_constant": 4.59, "mean_born_charges_e": {"La": 3.61, "O": -1.63, "Si": 3.19}}, "run_times": ["r²SCAN+rVV10 relaxation, perturbation theory with a field and Allen–Feldman sums in our DFT code (101 atoms): 561 s on 16 vCPUs (AMD EPYC)."]}